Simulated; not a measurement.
{"formula": "CaRhIrSn2", "space_group": "P4/nmm", "property": "Mössbauer parameters", "of": {"nucleus": "193Ir"}, "method": {"name": "r²SCAN", "program": "dft", "known_error": "These runs use's own PAW data, which differ from the ground state's."}, "notes": ["Spin–orbit coupling is left out, which can move the gradients at and beside Ir and Sn. In our tests it moved some heavy elements' by next to nothing, and Bi's in Bi₂Se₃ by over half."], "structure": {"origin_choice": 2, "cell": {"a": 4.464, "c": 10.766}, "sites": [["Ca", "2c", 0.25, 0.25, 0.2441], ["Rh", "2a", 0.75, 0.25, 0], ["Ir", "2c", 0.25, 0.25, 0.6338], ["Sn", "2b", 0.75, 0.25, 0.5], ["Sn", "2c", 0.25, 0.25, 0.8744]], "relaxed_in": "r²SCAN", "starting_structure": "a calculated one from the Open Quantum Materials Database"}, "values": {"sites": {"Ir": {"isomer_shift_mm_per_s": 0.44, "quadrupole_splitting_mm_per_s": -1.19, "Vzz_1e21_V_per_m2": -7.75, "asymmetry": 0, "Vzz_axis": "along c (towards a neighbouring Sn)"}}}, "ground_state": {"method": "r²SCAN", "program": "dft", "energy_above_hull_meV_per_atom": 11, "magnetic_order": "none"}, "notes_on_the_results": {"notes": ["The parameters are for atoms at rest. Velocities are for the γ ray of 73 keV. The splitting has the sign of eQVzz, for the ground level's tabulated quadrupole moment Q of +751 mb (Stone, IAEA, INDC(NDS)-0833, 2021).", "By Löwdin's projections in the DFT code, Ir's d orbitals hold 8.31 electrons, and dxy + dx²−y² − (dxz + dyz)/2 − dz² is +0.03, with z along the axis of Vzz. These counts move charge from anions to cations, so they compare only between sites with like neighbours, and to about 0.03 electron. A positive imbalance makes Vzz more positive, but uneven p orbitals, which aren't counted, often outweigh it.", "The isomer shift is against Ir metal, from the density at the nucleus by a straight line that is fitted to the measured shifts of 7 sites. So few sites make the known error itself unsure, and five of them are complex ions, which we calculated in salts of our own choice."]}, "run_times": {"this_property": ["r²SCAN single point with electric field gradients (10 atoms, 1,960 k-points): 73 s on 4 vCPUs (Intel Xeon).", "r²SCAN single point with electric field gradients on a coarser k-mesh as a check (10 atoms, 800 k-points): 41 s on 4 vCPUs (Intel Xeon).", "r²SCAN single point (10 atoms, 384 k-points): 29 s on 4 vCPUs (AMD EPYC).", "Together these used 9.5 vCPU-minutes."]}}